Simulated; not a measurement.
{"formula": "Ba3Ge2Bi", "space_group": "Pmc2_1", "property": "orbital make-up of the electronic states", "method": {"name": "r²SCAN, with Löwdin's projections of the states", "program": "our DFT code", "known_error": "In our tests on 61 crystals, our DFT code and VASP agreed within 0.05 eV on a centre and 1 point on a share nine times in ten, but another choice of orbitals often changes a share by 10 to 60% of itself, and typically moves a centre by 0.1 eV, or by 0.3 for an early metal's d and 0.7 for a metal's p."}, "notes": ["Our DFT code projects the states on free atoms' orbitals, made orthogonal by Löwdin's method, and our own script averages over energy, so counts and shares are approximate.", "A shell's centre is the mean energy of the middle 80% of its filled states, over all its element's atoms, and its marks are the means around their 10% and 90% points. Its count includes its share of the bonds, so a formally empty shell has one too.", "Energies are from the Fermi level, and states are counted down to −17 eV. A shell may have gaps between its marks, so its centre is a mean and needn't be a level. Weight in a distant band can pull a mark far out, and the centre too.", "Densities of states are of both spins, and are converged to about 5%, except beside narrow peaks and in dips. Those at the Fermi level are averaged over about 0.1 eV, so beside a steep edge they take in its tail.", "The rest of the states lies in shells that aren't named, such as most elements' outer s, or in no orbital, as between the atoms. Most metals' empty p shells aren't projected on, so their neighbours' counts and shares take in part of that weight.", "The empty d shell of Ba is projected on for the shares, and not for the counts.", "The d shell of Ba is wide enough to take in part of the neighbours' states, so its weight at the Fermi level can be too high.", "These states are calculated without spin–orbit coupling, which would split Ba 5p and Bi 6p."], "structure": {"cell": {"a": 4.173, "b": 11.406, "c": 9.517}, "sites": [["Ba", "2a", 0, 0.1128, 0], ["Ba", "2a", 0, 0.2733, 0.4239], ["Ba", "2b", 0.5, 0.4076, 0.8079], ["Ge", "2a", 0, 0.4391, 0.089], ["Ge", "2b", 0.5, 0.3179, 0.1544], ["Bi", "2b", 0.5, 0.1124, 0.6782]], "relaxed_in": "r²SCAN", "starting_structure": "a calculated one from the Alexandria database"}, "values": {"filled_shells": {"Ba 5p": {"electrons_per_atom": 6.0, "centre_eV": -13.97, "lower_mark_eV": -14.3, "upper_mark_eV": -13.5}, "Ge 4s": {"electrons_per_atom": 1.6, "centre_eV": -7.85, "lower_mark_eV": -10.0, "upper_mark_eV": -4.7}, "Ge 4p": {"electrons_per_atom": 3.5, "centre_eV": null, "lower_mark_eV": null, "upper_mark_eV": -0.4}, "Bi 6s": {"electrons_per_atom": 1.9, "centre_eV": -10.03, "lower_mark_eV": -10.4, "upper_mark_eV": -9.9}, "Bi 6p": {"electrons_per_atom": 4.6, "centre_eV": -1.43, "lower_mark_eV": -2.3, "upper_mark_eV": -0.7}}, "states_at_the_fermi_level_per_eV_per_atom": 0.46, "mean_states_per_eV_per_atom_in_ranges_from_the_fermi_level": {"−1.5 to 0 eV": 0.73, "−0.3 to 0 eV": 0.57, "0 to 0.3 eV": 0.29, "0 to 1.5 eV": 0.48}, "shares_at_the_fermi_level_percent": {"Ba 5d": 43, "Ge 4p": 35, "Bi 6p": 15, "the rest": 6}, "states_at_the_fermi_level_per_eV_per_atom_of_its_element": {"Ba 5d": 0.4, "Ge 4s": 0.003, "Ge 4p": 0.49, "Bi 6s": 0.01, "Bi 6p": 0.42}}, "ground_state": {"method": "r²SCAN", "program": "our DFT code", "energy_above_hull_meV_per_atom": 66, "magnetic_order": "none"}, "notes_on_the_results": {"notes": ["Part of Ge 4p lies far down, among the s bands, which pull its lower mark down to −6.5 eV, and can pull its centre too, which comes out at −1.88 eV, so neither is given as a value.", "Within 1.5 eV of the Fermi level the density of states, per eV and atom and averaged over about 0.1 eV, is highest (1.29) at −1.20 eV. It stays above half of that from −2.28 to −0.73 eV, which reaches beyond those 1.5 eV. Within 1.5 eV of the Fermi level it is lowest (0.16) at +0.40 eV."]}, "run_times": {"this_property": ["Our DFT code, r²SCAN single point with density of states, 2 runs (12 atoms, 108 k-points, 672-point k-mesh for the density of states): 88 s to 2.0 min each on 16 vCPUs (AMD EPYC).", "Of these, the runs added for the analysis of the shells (methods run: r²SCAN) used 23 vCPU-minutes.", "Of these, the runs added for the analysis of the Fermi level (methods run: r²SCAN) used 32 vCPU-minutes.", "A calculation may also rest on runs that weren't added for it."]}}